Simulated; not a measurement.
{"formula": "TiPdAg2", "space_group": "P4mm", "property": "altermagnetism and spin splitting", "method": {"name": "r²SCAN", "program": "dft", "known_error": "Its classing of a given order agreed with a second analysis for all 137 antiferromagnets in our tests, so it is as sure as the calculated order and structure."}, "notes": ["The remaining notes are on the crystal's structure and ground state.", "r²SCAN can give a metal moments that are too large, or that the real one lacks, and can choose the wrong order."], "caution": "The crystal's structure or ground state is in some doubt; see the notes after the results.", "values": {"is_altermagnet": false, "largest_spin_moment_within_a_sphere_μB": 0.69}, "structure": {"cell": {"a": 2.886, "c": 7.928}, "sites": [["Ti", "1a", 0, 0, 0], ["Pd", "1b", 0.5, 0.5, 0.2201], ["Ag", "1a", 0, 0, 0.4762], ["Ag", "1b", 0.5, 0.5, 0.7374]], "relaxed_in": "r²SCAN", "starting_structure": "a calculated one from the Alexandria database"}, "ground_state": {"method": "r²SCAN", "program": "dft", "energy_above_hull_meV_per_atom": 95, "magnetic_order": "antiferromagnetic", "kind_of_order_is_decided_in_this_method": false}, "notes_on_the_results": {"notes": ["In the calculated order, spins are parallel out to 6.45 Å, and opposed in all of the Ti–Ti pairs at 7.93 Å and in none at 8.16 Å. The real crystal's pattern can be another.", "It isn't an altermagnet, since a translation takes one spin's atoms to the other's, which makes the two spins' bands the same at every k-point. None of the orders that were searched is one.", "The remaining notes are on the crystal's structure and ground state.", "The magnetic order is undecided, since the lowest states are too close to rank with confidence."]}}